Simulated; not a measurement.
{"formula": "C10H12N4O5S", "space_group": "P1", "property": "band gap under pressure", "method": {"name": "r²SCAN+rVV10, from cells of slightly less and more volume with the shape and atoms relaxed, at 0 K", "program": "dft", "known_error": "In our tests of r²SCAN on nine mostly stiff crystals without moments, the gap's dE/d ln V was on average 1.0 eV from the measured one and its dE/dP 7 meV per GPa, though a soft crystal's error per GPa can be many times that."}, "notes": ["Its molecules, chains or layers are only weakly bound to one another, so the modulus, and any slope per GPa, is rough.", "The remaining notes are on the crystal's structure and ground state.", "In a crystal of molecules, the gap in r²SCAN+rVV10 was typically 35 to 45% narrower than by G₀W₀ in our tests."], "caution": "Some of these results are doubtful; see the notes after them.", "values": {"gap_slope_with_pressure_meV_per_GPa": -34.2, "gap_slope_with_log_volume_eV": 0.65, "least_direct_gap_slope_with_log_volume_eV": 0.47, "hydrostatic_bulk_modulus_GPa": 18.9}, "structure": {"cell": {"a": 5.15, "b": 7.134, "c": 8.774, "alpha": 110.72, "beta": 96.67, "gamma": 99.23}, "sites": [["C", "1a", 0, 0, 0], ["C", "1a", 0.0089, 0.8772, 0.546], ["C", "1a", 0.0199, 0.1002, 0.5761], ["C", "1a", 0.0502, 0.2895, 0.2551], ["C", "1a", 0.0657, 0.7238, 0.7418], ["C", "1a", 0.1162, 0.1026, 0.1671], ["C", "1a", 0.3089, 0.8039, 0.0244], ["C", "1a", 0.73, 0.7622, 0.5415], ["C", "1a", 0.7411, 0.2261, 0.0029], ["C", "1a", 0.7757, 0.6379, 0.6499], ["H", "1a", 0.0751, 0.8022, 0.4293], ["H", "1a", 0.1771, 0.6028, 0.7274], ["H", "1a", 0.2764, 0.2994, 0.535], ["H", "1a", 0.4329, 0.567, 0.3765], ["H", "1a", 0.4773, 0.2151, 0.8077], ["H", "1a", 0.5205, 0.4341, 0.9833], ["H", "1a", 0.6046, 0.8695, 0.5934], ["H", "1a", 0.6361, 0.6471, 0.735], ["H", "1a", 0.7554, 0.4774, 0.5696], ["H", "1a", 0.7793, 0.4645, 0.2332], ["H", "1a", 0.8873, 0.108, 0.4723], ["H", "1a", 0.9443, 0.1713, 0.6901], ["O", "1a", 0.1518, 0.412, 0.4012], ["O", "1a", 0.1878, 0.8642, 0.6778], ["O", "1a", 0.2878, 0.2026, 0.5902], ["O", "1a", 0.4369, 0.6711, 0.98], ["O", "1a", 0.6094, 0.6383, 0.3726], ["N", "1a", 0.1042, 0.8321, 0.9228], ["N", "1a", 0.5503, 0.2896, 0.9312], ["N", "1a", 0.8149, 0.0551, 0.9164], ["N", "1a", 0.8556, 0.342, 0.1649], ["S", "1a", 0.3583, 0.9867, 0.2295]], "relaxed_in": "r²SCAN+rVV10", "starting_structure": "a measured one from the Crystallography Open Database"}, "ground_state": {"method": "r²SCAN+rVV10", "program": "dft", "energy_above_hull_meV_per_atom": 192, "band_gap_eV": 3.39, "magnetic_order": "none"}, "notes_on_the_results": {"notes": ["With 2% less and more volume (steps of 0.02 in ln V), and the shape and atoms relaxed, the pressure changes by +0.41 and −0.35 GPa, which is a bulk modulus of 18.9 GPa. Each 1% of volume changes a by 0.28%, b by 0.36% and c by 0.49%, and the angles too.", "The r²SCAN+rVV10 gap changes by −13 meV when squeezed and by +13 meV when stretched, so dE/d ln V is 0.65 eV and dE/dP is −34.2 meV per GPa.", "The least direct gap changes by −10 meV when squeezed and by +9 meV when stretched, so its dE/d ln V is 0.47 eV and its dE/dP is −24.6 meV per GPa.", "A slope of under 1 eV in the volume is within the method's error, so even its sign is unsure."]}, "run_times": {"this_property": ["r²SCAN+rVV10 relaxation in a fixed cell, 11 runs (32 atoms, 140 k-points): from 21 s (1 step) to 3.9 min (9 steps) on 16 vCPUs, summing to 15 min.", "r²SCAN+rVV10 single point with band energies, 3 runs (32 atoms, bands at 85 k-points): from 16 s (45 k-points) to 20 s (36 k-points) on 16 vCPUs, summing to 54 s.", "Together these used 4.3 vCPU-hours."]}}